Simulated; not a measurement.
{"formula": "Ta4MoC4", "space_group": "I4/m", "property": "surface energy and work function", "of": {"face": "(1 1 0)", "termination": "half a plane of Mo, with TaC at 0.98 Å beneath it as cut"}, "method": {"name": "r²SCAN on a slab", "program": "dft", "known_error": "In our r²SCAN tests, work functions were 0.2 eV too low on average and up to 0.7 (37 faces of 16 crystals), and five elements' mean surface energies within 21% of measurement; compounds' are untested."}, "notes": ["The surface stress is rough: in our test on one face of a metal, it went from 0.8 to 1.9 N/m with the mesh and the thickness.", "The cut leaves half of one plane on each side, and a face that ends in a whole plane can have very different values.", "The cut breaks 27.5 Ta–Mo (3.04 to 3.16 Å), 18.3 Ta–Ta (3.08 to 3.18 Å), 9.2 Mo–C (2.19 Å) and 9.2 Ta–C (2.17 Å) bonds per nm², for the two new faces together.", "The slab is bare and stoichiometric. A learned potential (PET-OMat) chose its cut and starting positions, from which r²SCAN relaxed it. A reconstruction may have been missed, and no other thickness was tried.", "The values leave out spin–orbit coupling."], "structure": {"cell": {"a": 6.94, "c": 4.446}, "sites": [["Ta", "8h", 0.1938, 0.3929, 0], ["Mo", "2a", 0, 0, 0], ["C", "8h", 0.0986, 0.6996, 0]], "relaxed_in": "r²SCAN", "starting_structure": "a calculated one from the Alexandria database", "slab": {"atoms": 54, "thickness_A": 14.7, "surface_cell": {"a": 5.39, "b": 8.28, "gamma": 78.0}}}, "values": {"surface_energy_J_per_m2": 3.01, "work_function_eV": 3.54, "tensile_surface_stress_averaged_over_directions_N_per_m": 1.9, "outer_atoms_move_out_from_slab_middle_A": {"Mo": -0.28}}, "ground_state": {"method": "r²SCAN", "program": "dft", "energy_above_hull_meV_per_atom": 0, "magnetic_order": "none"}, "notes_on_the_results": {"notes": ["Another cut of this face gives 2.96 J/m², as the mean of its two sides."]}, "run_times": {"this_property": ["The learned potential PET-OMat, first guess at the structure, which DFT may not use (9 atoms): 10 s on 4 vCPUs (AMD EPYC).", "The learned potential PET-OMat, screening and relaxations of candidate slabs, 3 runs (at most 112 atoms): from 47 s (1 face) to 2.1 min (14 faces) on 16 vCPUs (AMD EPYC), summing to 3.8 min.", "r²SCAN relaxation in a fixed cell (45 atoms, 36 k-points, cell with vacuum, 5 steps): 67 s on 4 vCPUs (Intel Xeon 6975P-C).", "r²SCAN single point, 2 runs: 90 s (45 atoms, 64 k-points, cell with vacuum) and 1.7 min (9 atoms, 1,920 k-points) on 4 vCPUs (Intel Xeon).", "r²SCAN relaxation in a fixed cell, 3 runs (cell with vacuum, 7 steps): from 38 s (27 atoms, 81 k-points) to 74 s (54 atoms, 35 k-points) on 16 vCPUs (AMD EPYC), summing to 2.5 min.", "r²SCAN single point, 6 runs: from 21 s (9 atoms, 2,178 k-points) to 75 s (54 atoms, 77 k-points, cell with vacuum) on 16 vCPUs, summing to 4.3 min.", "Together these used 3.1 vCPU-hours.", "These runs were for 4 cuts of its faces together."]}}